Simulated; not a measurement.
{"formula": "Ba2MgTe3O12", "space_group": "R-3m", "property": "elastic stiffness", "method": {"name": "r²SCAN, from the stresses under strains of about 1% with the atoms relaxed, at 0 K", "program": "dft", "known_error": "In our tests of r²SCAN on semiconductors and insulators without moments, the bulk modulus was typically 6% from the measured one (167 crystals), and the shear modulus 4%, mostly too high (57)."}, "notes": ["The constants are the independent ones, in Voigt's notation, with x along a and y in the plane of a and b.", "The first three moduli are a polycrystal's, as Hill's means of Reuss's and Voigt's bounds, and they give the sound speeds and the Debye temperature. The hydrostatic bulk modulus is a single crystal's, in the limit of zero pressure. The minimum conductivity is Cahill's estimate of what vibrations alone would carry in the same solid fully disordered, at high temperature, and isn't the crystal's.", "An elastically stable crystal can still have unstable vibrations.", "The values leave out spin–orbit coupling.", "The remaining notes are on the crystal's structure and ground state.", "The gap in r²SCAN is typically 20 to 30% too narrow, by our tests."], "structure": {"cell": {"a": 7.28, "c": 17.138}, "sites": [["Ba", "6c", 0, 0, 0.3505], ["Mg", "3a", 0, 0, 0], ["Te", "9d", 0.5, 0, 0.5], ["O", "18h", 0.1307, 0.8693, 0.1916], ["O", "18h", 0.1389, 0.8611, 0.9392]], "relaxed_in": "r²SCAN", "starting_structure": "a calculated one from the Alexandria database"}, "values": {"bulk_modulus_GPa": 84.7, "shear_modulus_GPa": 51.3, "young_modulus_GPa": 128, "poisson_ratio": 0.25, "elastically_stable": true, "elastic_constants_GPa": {"C11": 198, "C12": 37.9, "C13": 33.2, "C33": 161, "C44": 27.9, "C14": -0.9}, "density_g_per_cm3": 5.53, "hydrostatic_bulk_modulus_GPa": 84.2, "bulk_modulus_bounds_GPa": [84.2, 85.2], "shear_modulus_bounds_GPa": [45.2, 57.4], "universal_anisotropy_index": 1.4, "bulk_over_shear_modulus": 1.65, "young_moduli_along_x_y_z_GPa": [186, 186, 152], "linear_compressibilities_along_x_y_z_per_TPa": [3.57, 3.57, 4.73], "longitudinal_sound_speed_km_per_s": 5.26, "transverse_sound_speed_km_per_s": 3.04, "mean_sound_speed_km_per_s": 3.38, "debye_temperature_K": 412, "minimum_lattice_thermal_conductivity_W_per_m_K": 1.1}, "ground_state": {"method": "r²SCAN", "program": "dft", "energy_above_hull_meV_per_atom": 55, "magnetic_order": "none"}, "run_times": {"this_property": ["r²SCAN relaxation in a fixed cell for the elastic constants, 5 runs (18 atoms, 4×4×4 k-mesh): from 10 s (2 steps) to 20 s (6 steps) on 16 vCPUs (AMD EPYC), summing to 76 s."]}}